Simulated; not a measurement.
{"material": "amorphous Ge₁₀Se₇₆S₁₄", "family": "selector and phase-change alloys", "design": {"base": "Se", "second": "S", "second_percent": 14, "third": "Ge", "third_percent": 10, "fourth": null, "fourth_percent": 0}, "nominal_atomic_percent": {"Ge": 10.0, "S": 14.0, "Se": 76.0}, "method": "A learned potential (a NEP) cooled 6 melts of about 100 atoms (starting temperature 1200 K) at 0.7 K/ps, under 0.3 GPa, and another, PET-MAD, annealed them. r²SCAN+rVV10 then relaxed each glass's atoms and volume at 0 K. The melts were cooled under a load, which was chosen to bring six trial glasses near their measured densities. So fast a quench leaves more disorder than a real glass has, and the composition may really crystallise or unmix. VASP then calculated the cells in r²SCAN+rVV10 at one k-point, without spin. A learned potential proposes how the ions follow a strain or a field, and directions in which it slides are pinned. That can leave one cell's modulus a fifth too high. The moduli are Voigt's averages, an upper bound. Neighbours are counted within 0.4 Å of the sum of their covalent radii but not across four-membered rings, and their means are over the atoms. The mean bond length averages each kind of bond's median. The formation energy is from the elements' crystals and molecules, with no correction. The electrons' responses are plain r²SCAN's. The spectrum is of independent electrons on a finer mesh, with the empty bands raised by HSE06's shift. Tauc's line is fitted where α is 100,000 to 400,000 per cm. The index is at 1550 nm, from that spectrum alone. The index leaves out the defects' absorption, below the Tauc gap or under 0.25 eV in r²SCAN. A nearly gapless cell's index can be a fifth from the others'.", "check_against_measurements": {"summary": "Against measurements on chalcogenide films and glasses, this method's mean error, and its root-mean-square error in a change, were: density 3% low and 4% (32 cases, and 1 with no value); Young's modulus 14% low and 20% (32 cases); index 7% high and 11% (18 cases); dielectric constant κ 4% high and 24% (8 cases, and 2 with no value); Tauc gap 22% low and 29% (27 cases). Over amorphous materials of all sorts, they were 1% high and 2% for 50 bond lengths, and 1% high and 13% for 53 coordination numbers. Between like materials the Tauc gap did no better than predicting no change. There were too few cases to judge dielectric constant κ. No formation energy or thermal conductivity was compared.", "properties": {"density": {"bar": "met", "least_change_taken_as_resolved": "10%"}, "Young's modulus": {"bar": "missed, with an error in a change of 20%, against a bar of 13% and 44% for predicting no change", "least_change_taken_as_resolved": "22%"}, "refractive index": {"bar": "missed, with an error in a change of 11%, against a bar of 3.5% and 22% for predicting no change", "least_change_taken_as_resolved": "13%"}, "mean bond length": {"bar": "missed, with an error in a change of 2.7% among films, against a bar of 2% and 22% for predicting no change", "least_change_taken_as_resolved": "4%"}, "mean coordination number": {"bar": "missed, with an error in a change of 13% (15% among films), against a bar of 10% and 69% for predicting no change", "least_change_taken_as_resolved": "17%"}}, "failed": {"Tauc gap, between like materials": "an error in a change of 29%, against a bar of 9% and 24% for predicting no change"}}, "remarks": ["Tauc's line is fitted to the cells' mean r²SCAN spectrum of independent electrons, raised by that much, where α is 100,000 to 400,000 cm⁻¹."], "density_g_per_cm3": {"mean": 3.941, "standard_error": 0.027, "cells": 6}, "youngs_modulus_gpa": {"mean": 12.443, "standard_error": 0.61, "cells": 6}, "refractive_index": {"mean": 2.474, "standard_error": 0.019, "cells": 4}, "static_dielectric_constant": {"mean": 7.447, "standard_error": 0.303, "cells": 4}, "tauc_gap_ev": {"mean": 1.664, "standard_error": 0.042, "cells": 4}, "mean_coordination": {"mean": 2.207, "standard_error": 0.007, "cells": 6}, "mean_bond_length_angstrom": {"mean": 2.332, "standard_error": 0.001, "cells": 6}, "formation_energy_ev_per_atom": {"mean": -0.0, "standard_error": 0.002, "cells": 6}, "neighbours": {"Ge": {"S": {"number": 1.067, "median_distance_angstrom": 2.252}, "Se": {"number": 2.933, "median_distance_angstrom": 2.384}}, "S": {"Ge": {"number": 0.762, "median_distance_angstrom": 2.252}, "S": {"number": 0.119, "median_distance_angstrom": 2.056}, "Se": {"number": 1.119, "median_distance_angstrom": 2.213}}, "Se": {"Ge": {"number": 0.386, "median_distance_angstrom": 2.384}, "S": {"number": 0.206, "median_distance_angstrom": 2.213}, "Se": {"number": 1.417, "median_distance_angstrom": 2.359}}}, "spectrum": {"note": "Near and below the gap it includes the defect states that so fast a quench leaves.", "photon_energy_ev": [0.7, 1.2, 1.7, 2.2, 2.7, 3.2, 3.7, 4.2, 4.7], "epsilon_2": [0.0, 0.0, 0.023, 1.241, 3.744, 5.573, 6.656, 6.811, 6.099]}, "notes_on_the_results": {"remarks": ["HSE06's highest filled and lowest empty levels at Γ, which may be a defect's, lie 2.08, 1.91, 1.44, 1.97 eV apart in the cells. It puts the six levels on each side of the gap 0.64 eV further apart, on average, than r²SCAN does.", "The cells' own indices are 2.425, 2.465, 2.504, 2.503, and those cells' mean density is 3.917 g/cm³."]}, "run_times": ["melt and quench on a learned NEP in LAMMPS, and an anneal on PET-MAD-S 1.6, 6 runs (100 atoms): 617 to 1,180 s each on 4 vCPUs (AMD EPYC, Intel Xeon).", "r²SCAN+rVV10 relaxation in VASP, 6 runs (100 atoms): 396 to 1,865 s each on 16 vCPUs (AMD EPYC, Intel Xeon).", "r²SCAN response to a field in VASP, 4 runs (100 atoms): 1,162 to 2,817 s each on 16 vCPUs (AMD EPYC, Intel Xeon).", "r²SCAN+rVV10 force constants in VASP, 4 runs (100 atoms): 576 to 736 s each on 16 vCPUs (AMD EPYC, Intel Xeon).", "r²SCAN+rVV10 elastic constants in VASP, 6 runs (100 atoms): 891 to 1,588 s each on 16 vCPUs (AMD EPYC, Intel Xeon).", "HSE06 levels in VASP, 4 runs (100 atoms): 181 to 231 s each on 16 vCPUs (AMD EPYC, Intel Xeon).", "r²SCAN optical spectrum in VASP, 4 runs (100 atoms): 479 to 1,037 s each on 16 vCPUs (AMD EPYC, Intel Xeon)."]}